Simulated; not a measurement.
{"step": "Ru(cymene)(tmm)* → Ru(cymene)* + tmm*", "covered_by": "O*, 12 in the cell, or 7.5 a nm²", "abbreviations": {"tmm": "trimethylenemethane, C4H6", "cymene": "p-cymene, C10H14"}, "face": "Ru(0001)", "about": "Part of a network of reactions for the thermal atomic layer deposition of Ru on itself. The slab was cut from the crystal at rev-vdW-DF2's lattice (a = 2.711, c = 4.276 Å), and is 6.4 Å thick, with its lowest 50% of atoms held. In rev-vdW-DF2's tests of this slab with Cl, CO and an adatom, a finer k-mesh than the energies' moved an energy of adsorption by up to 0.01 eV (0.5%), a wider cell (where the site was the same) by 0.01 eV (0.6%), and more held layers by 0.07 eV (3.3%), where the percentages are of those energies' mean size.", "method": "Plane-wave PAW DFT in our DFT code. rev-vdW-DF2 made the structures and vibrations, from starts that learned potentials proposed, and r²SCAN+rVV10, optB88-vdW and RPBE are single points on those structures. optB88-vdW is close kin to rev-vdW-DF2, so their agreement shows little. RPBE has no dispersion, so it binds large fragments too weakly, to the slab and to each other. A star marks what is adsorbed. Energies are electronic, with no zero-point energy unless they say so. PET-MAD ran with D3 dispersion. The slab is Ru100, with its lowest 50 atoms held, in a cell of 1.59 nm² by 27.5 Å, with a dipole correction. Its k-mesh is 2×2 shifted for structures and 3×3 shifted for energies, which are extrapolated from a Gaussian smearing of 0.2 eV. Each energy had a search for lower electronic states. rev-vdW-DF2's also tested for a magnet, and the other methods have spin only where it found one. In a bond or a structure the slab's atoms are marked (s) and the layer's (l), and z is from the slab's highest atom under the layer alone. Atoms count as bonded within 1.22 times the sum of their covalent radii plus 0.1 Å, and hollows of different stacking aren't told apart. Wavenumbers are with the slab held still, so by the reduced mass the stretch of a bond to one of its atoms is too low, by up to about half where that atom is much the lighter. The layer is held still too, so the stretch of a heavy atom's bond to one of its light atoms can be several times too low. The layer's copies are spectators, and whatever the equation names is added to them. Every structure has that same count, which stay whole on the slab but are arranged anew, and its energy is taken against the layer alone, as its own search arranged it, which needn't be the lowest way. What is added can squeeze the spectators into the rest of a small cell, which can cost more than on a wide face at this coverage. Only a metal atom that is added, bare or in a complex, may bond to spectators, and not if one of its ligands is their like. Any other bond to one counts as another species, and so as another step. Whether such a layer would form, or last at a process's temperature, isn't tested here. Each reactant and product is at its lowest found, in a cell of its own with the whole layer. But Ru(cymene)(tmm)* was sought by landing the free molecule, so a lower form may lie behind a barrier. A path may pass through such a form, and the values still count from the given one.", "the_layer_alone_in_rev-vdW-DF2": {"copies_by_their_bonds": {"O to 3 Ru": 12}}, "search": "The learned potential PET-MAD began 64 scans, and refined the lowest. DFT tried 3 of its lowest paths, and a lower one may exist. Moves between sites, of the spectators too, are taken to be faster than the step.", "known_errors": ["Against 15 barriers of small molecules on Ru, Rh, Ir and NiAl, derived from measurements (three are those of functionals that match molecular beams, one of them RPBE), the mean absolute error was 0.41 eV (46% of the mean size) in rev-vdW-DF2, 0.50 (55%) in r²SCAN+rVV10, 0.35 (39%) in optB88-vdW and 0.16 (18%) in RPBE. On average rev-vdW-DF2 put the 7 from the gas 0.56 eV (77%) too low, the 5 splittings on the surface 0.29 eV (31%) too low and the 3 recombinations 0.28 eV (22%) too high. In rev-vdW-DF2, 29 differences between them of over 0.2 eV (0.87 on average) were 58% off, and 86% had the right sign. So rev-vdW-DF2 missed our pass mark (0.2 eV and 25%, with differences under 50% off and 85% right in sign). RPBE met it. Trends between faces are barely tested. No measured case had a halogen, a precursor or a large ligand, or was on Mo or a silicide.", "In all 26 whole reactions that were checked against tabulated enthalpies (of metal halides, carbonyls and RuO₄), all four methods put the way from the gaseous precursor to the film too far uphill, by a mean 1.6 to 1.9 eV a molecule (47% to 57% of the mean size). Their spread doesn't show this error, and how it's shared among the steps is unknown.", "That check is of clean faces. Among spectators only two values were checked, water's binding among O on Ru and CO's barrier to burning among O on Rh (with 0.44 of a layer, against the measured 0.5), and the mean absolute error was 0.18 eV (20% of the mean size) in rev-vdW-DF2, 0.33 (37%) in r²SCAN+rVV10, 0.18 (21%) in optB88-vdW and 0.27 (30%) in RPBE. These are too few for a pass.", "A lower arrangement may exist. A fragment that is no step's reactant has seldom had such a start.", "Of 161 random states and tops on covered faces, a search twice as long from another seed found one lower by over 0.1 eV for 29 (18%), by 1.12 eV at most, and only a higher one for 25. It found one for 1 of the 2 that had none.", "In 14 random cases with no spin in the narrower cells, VASP's r²SCAN+rVV10 gave the saddles' heights over their two ends within 0.008 eV of this program's on average (1.0% of their mean size), and 0.04 eV at worst."], "outcome": "On the lowest proposed path DFT couldn't converge this step's saddle, so the barrier is only an estimate, which may be too high or too low. The top is no stationary point: DFT relaxed it with its reacting coordinates held where PET-MAD's path was highest, and with springs on any other bond within the adsorbate that was about to part. ", "in_rev-vdW-DF2": {"apart": {"Ru(cymene)(tmm)*": "C to 1 Ru (×2)"}, "at_the_top": {"bonds_to_the_slab_Å": {"C6–Ru(s)": [2.31], "C9–Ru(s)": [2.27]}, "own_bonds_Å": {"Ru1–C2": 2.32, "Ru1–C5": 2.2, "C2–C5": 1.43, "Ru1–C6": 2.37, "C5–C6": 1.45, "Ru1–C9": 2.44, "C5–C9": 1.46, "Ru1–C16": 2.21, "C12–C16": 1.5, "Ru1–C17": 2.23, "C16–C17": 1.43, "Ru1–C19": 2.21, "C17–C19": 1.41, "Ru1–C21": 2.2, "C19–C21": 1.43, "C21–C22": 1.51, "C22–C24": 1.53, "C22–C28": 1.54, "Ru1–C32": 2.17, "C21–C32": 1.43, "Ru1–C34": 2.19, "C16–C34": 1.43, "C32–C34": 1.43}, "bader_charge_e": 0.48, "bader_charges_e": {"Ru1": 0.7, "C2": -0.12, "C5": -0.05, "C6": -0.29, "C9": -0.27, "C12": 0.03, "C16": -0.06, "C17": -0.08, "C19": -0.08, "C21": -0.07, "C22": 0.09, "C24": 0.02, "C28": 0.03, "C32": -0.08, "C34": -0.09}, "work_function_eV": {"the_layer_alone": 6.06, "with_it": 4.03}, "wavenumbers_cm-1": "40i 31 35 45 62 68 86 112 114 126 164 169 177 194 223 234 244 257 262 297 308 339 358 383 401 423 431 437 461 494 508 559 592 620 656 657 675 733 792 797 835 838 855 871 887 899 908 918 932 940 941 968 984 993 1014 1016 1037 1070 1093 1129 1148 1188 1196 1261 1277 1278 1285 1306 1348 1351 1359 1368 1373 1382 1384 1424 1431 1439 1441 1449 1451 1456 1458 1467 1511 2681 2741 2915 2937 2940 2952 3001 3005 3013 3016 3025 3033 3035 3077 3080 3096 3097 3100 3103 3125", "to_the_nearest_spectators_Å": ["H18–O(l) 2.37", "H7–O(l) 2.42", "H8–O(l) 2.47"]}}, "notes": ["The clean face's top is no saddle.", "The two faces' tops are bound in unlike ways, so their difference includes a change of path.", "In RPBE the reactant lies above the free molecule at this structure, so barriers and rates from that state mean little there."], "doubts": ["The barrier to getting through the layer from the gas has no estimate here, and may be what limits this step."], "run_times": ["a search for a fragment's layers with the learned potential PET-MAD (137 atoms): 3,325 s on 16 vCPUs (AMD EPYC).", "anneals by molecular dynamics, and relaxations with a learned potential, and not DFT (112 atoms): 113 s on one shared H100.", "relaxations with a learned potential, and not DFT (112 atoms): 1 s on one shared H100.", "rev-vdW-DF2 relaxation of a slab in our DFT code, 4 runs (112 atoms): 83 to 99 s each on 16 vCPUs (AMD EPYC).", "rev-vdW-DF2 single point on a slab in our DFT code, with a search for lower electronic states, 3 runs (112 atoms): 66 to 700 s each on 16 vCPUs (AMD EPYC).", "a search for a fragment's poses with the learned potential PET-MAD (135 atoms): 1,266 s on 16 vCPUs (AMD EPYC).", "a search for a step's saddles with the learned potential PET-MAD, 2 runs (135 to 147 atoms): 5,690 to 7,421 s each on 16 vCPUs (AMD EPYC).", "a search for a fragment's poses among spectators with the learned potential PET-MAD (147 atoms): 687 s on 16 vCPUs (AMD EPYC).", "rev-vdW-DF2 search for a saddle and its ends in our DFT code, with the learned potential PET-MAD choosing the steps (147 atoms): 30,542 s on 16 vCPUs (Intel Xeon).", "r²SCAN+rVV10 single point on a slab in our DFT code, with a search for lower electronic states, 2 runs (112 to 147 atoms): 411 to 597 s each on 16 vCPUs (AMD EPYC, Intel Xeon).", "optB88-vdW single point on a slab in our DFT code, with a search for lower electronic states, 2 runs (112 to 147 atoms): 93 to 150 s each on 16 vCPUs (AMD EPYC).", "RPBE single point on a slab in our DFT code, with a search for lower electronic states, 2 runs (112 to 147 atoms): 111 to 155 s each on 16 vCPUs (AMD EPYC, Intel Xeon).", "a run of our DFT code that needed more memory (147 atoms): 642 s on 16 vCPUs (Intel Xeon).", "rev-vdW-DF2 single point on a slab in our DFT code, with a search for lower electronic states (147 atoms): 417 s on 32 vCPUs (AMD EPYC).", "rev-vdW-DF2 force constants of an adsorbate by finite differences in our DFT code, 6 runs (147 atoms): 1,484 to 5,035 s each on 16 vCPUs (Intel Xeon)."]}